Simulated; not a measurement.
{"formula": "Ba2Pd4GaSn3", "space_group": "P-4m2", "property": "orbital make-up of the electronic states", "method": {"name": "r²SCAN, with Löwdin's projections of the states", "program": "our DFT code", "known_error": "In our tests on 61 crystals, our DFT code and VASP agreed within 0.05 eV on a centre and 1 point on a share nine times in ten, but another choice of orbitals often changes a share by 10 to 60% of itself, and typically moves a centre by 0.1 eV, or by 0.3 for an early metal's d and 0.7 for a metal's p."}, "notes": ["Our DFT code projects the states on free atoms' orbitals, made orthogonal by Löwdin's method, and our own script averages over energy, so counts and shares are approximate.", "A shell's centre is the mean energy of the middle 80% of its filled states, over all its element's atoms, and its marks are the means around their 10% and 90% points. Its count includes its share of the bonds, so a formally empty shell has one too.", "Energies are from the Fermi level, and states are counted down to −12 eV, or −17 for Ba 5p, Ga 4s, Ga 4p, Sn 5s and Sn 5p. A shell may have gaps between its marks, so its centre is a mean and needn't be a level. Weight in a distant band can pull a mark far out, and the centre too.", "Densities of states are of both spins, and are converged to about 5%, except beside narrow peaks and in dips. Those at the Fermi level are averaged over about 0.1 eV, so beside a steep edge they take in its tail.", "The rest of the states lies in shells that aren't named, such as most elements' outer s, or in no orbital, as between the atoms. Most metals' empty p shells aren't projected on, so their neighbours' counts and shares take in part of that weight.", "The empty d shell of Ba is projected on for the shares, and not for the counts.", "The d shell of Ba is wide enough to take in part of the neighbours' states, so its weight at the Fermi level can be too high.", "These states are calculated without spin–orbit coupling, which would split Ba 5p and Sn 5p."], "structure": {"cell": {"a": 4.714, "c": 10.718}, "sites": [["Ba", "2g", 0, 0.5, 0.2516], ["Pd", "1a", 0, 0, 0], ["Pd", "1b", 0.5, 0.5, 0], ["Pd", "2g", 0, 0.5, 0.6211], ["Ga", "1c", 0.5, 0.5, 0.5], ["Sn", "1d", 0, 0, 0.5], ["Sn", "2g", 0, 0.5, 0.8791]], "relaxed_in": "r²SCAN", "starting_structure": "a calculated one from the Alexandria database"}, "values": {"filled_shells": {"Ba 5p": {"electrons_per_atom": 6.0, "centre_eV": -13.44, "lower_mark_eV": -13.6, "upper_mark_eV": -12.6}, "Pd 4d": {"electrons_per_atom": 9.4, "centre_eV": -3.13, "lower_mark_eV": -4.2, "upper_mark_eV": -2.0}, "Ga 4s": {"electrons_per_atom": 1.4, "centre_eV": -5.91, "lower_mark_eV": -8.0, "upper_mark_eV": -1.5}, "Ga 4p": {"electrons_per_atom": 2.1, "centre_eV": -2.58, "lower_mark_eV": -7.3, "upper_mark_eV": -0.2}, "Sn 5s": {"electrons_per_atom": 1.5, "centre_eV": -7.39, "lower_mark_eV": -8.6, "upper_mark_eV": -2.2}, "Sn 5p": {"electrons_per_atom": 2.9, "centre_eV": -2.54, "lower_mark_eV": -5.1, "upper_mark_eV": -0.3}}, "states_at_the_fermi_level_per_eV_per_atom": 0.64, "mean_states_per_eV_per_atom_in_ranges_from_the_fermi_level": {"−1.5 to 0 eV": 0.52, "−0.3 to 0 eV": 0.59, "0 to 0.3 eV": 0.57, "0 to 1.5 eV": 0.46}, "shares_at_the_fermi_level_percent": {"Sn 5p": 37, "Ba 5d": 21, "Pd 4d": 18, "Ga 4p": 13, "Sn 5s": 3, "Ga 4s": 1, "the rest": 7}, "states_at_the_fermi_level_per_eV_per_atom_of_its_element": {"Ba 5d": 0.67, "Pd 4d": 0.29, "Ga 4s": 0.058, "Ga 4p": 0.85, "Sn 5s": 0.056, "Sn 5p": 0.8}}, "ground_state": {"method": "r²SCAN", "program": "our DFT code", "energy_above_hull_meV_per_atom": 36, "magnetic_order": "none"}, "notes_on_the_results": {"notes": ["Within 1.5 eV of the Fermi level the density of states, per eV and atom and averaged over about 0.1 eV, is highest (0.65) at +0.05 eV. Within 1.5 eV of the Fermi level it is lowest (0.33) at −1.45 eV."]}, "run_times": {"this_property": ["Our DFT code, r²SCAN single point with density of states, 2 runs (10 atoms, 256 k-points, 1,176-point k-mesh for the density of states): 39 to 44 s each on 16 vCPUs (AMD EPYC).", "Of these, the runs added for the analysis of the shells (methods run: r²SCAN) used 12 vCPU-minutes.", "Of these, the runs added for the analysis of the Fermi level (methods run: r²SCAN) used 10 vCPU-minutes.", "A calculation may also rest on runs that weren't added for it."]}}